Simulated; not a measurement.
{"formula": "ScCo4Al3", "space_group": "P4/mmm", "property": "relaxed structure and formation energy", "method": {"name": "r²SCAN", "program": "dft", "known_error": "On magnetic metals in our tests, it missed measured formation enthalpies by 0.08 eV per atom and volumes by 2% on average. Its competing phases and elements may have used any of our builds. Put on one zero, their energies agreed within 0.13 meV per atom in nine of ten, but about one magnetic run in fifty ended in another state."}, "notes": ["A learned potential took the relaxation's first steps, and DFT finished it. No distortion of lower symmetry was looked for, except any that an order of spins or orbitals brings, so the crystal may be unstable against one.", "The hull is built from a list of measured and predicted phases of these elements, in the same method. Most of those were relaxed by a learned potential and then loosely by DFT, which in a few left the potential's cell as it was.", "In our tests the cohesive energies of 22 transition metals missed by 0.4 eV per atom on average, and a compound carries its elements' errors in proportion.", "The states at the Fermi level are averaged over about 0.1 eV.", "A label such as Al1 counts that element's sites, in the structure's order.", "The formation energy is relative to hcp Sc (ferromagnetic in r²SCAN, unlike the real metal; the moments lower that metal by about 40 meV per Sc atom), ferromagnetic fcc Co (lower in r²SCAN than its usual form) and fcc Al.", "Our list of phases has no other structure of this formula, so none was compared.", "r²SCAN puts the magnetic metals Cr, Fe and Co too low in energy beside many of their compounds, so one that has been made can seem unstable, most of all where that element is among its competing phases. In our tests, the formation energies of CoSb, Co₂P, Zr₂Co, HfCo₂, FeGe, FeSi and Cr₃Si lay about 0.1 to 0.2 eV per atom above measured ones, but those of Pt's alloys with Cr or Fe (CrPt₃, FePt, FePt₃ and Fe₃Pt) lay about as far below.", "r²SCAN can give a metal moments that are too large, or that the real one lacks, and can choose the wrong order."], "caution": "Some of these results are doubtful; see the notes after them.", "values": {"formation_energy_eV_per_atom": -0.463, "energy_above_hull_meV_per_atom": 16, "cohesive_energy_eV_per_atom": 4.68, "band_gap_eV": 0.0, "states_at_fermi_level_per_eV_per_atom": 0.18, "unenhanced_sommerfeld_coefficient_mJ_per_K2_per_mol_of_atoms": 0.43, "density_g_per_cm3": 6.08, "volume_Å3_per_atom": 12.35, "magnetic_order": "antiferromagnetic", "kind_of_order_is_decided_in_this_method": true, "net_moment_μB_per_formula_unit": 0.0, "dimensions_of_bonding": 3, "is_polar": false, "nearest_neighbours_Å": {"Co–Al": 2.48, "Sc–Co": 2.57}, "neighbours": {"Sc": "8 Co at 2.57 Å and 6 Al (2 at 2.90 and 4 at 2.92 Å)", "Co": "6 Al (4 at 2.48 and 2 at 2.57 Å), 2 Sc at 2.57 Å and 5 Co (1 at 2.74 and 4 at 2.92 Å)", "Al1": "8 Co at 2.48 Å and 2 Sc at 2.90 Å", "Al2": "8 Co at 2.57 Å, 2 Al at 2.90 Å and 4 Sc at 2.92 Å", "Al3": "8 Co at 2.48 Å and 6 Al (2 at 2.90 and 4 at 2.92 Å)"}, "lowest_mixture_of_other_formulas": [{"formula": "CoAl", "space_group": "Pm-3m", "share_of_atoms": 0.625, "formation_energy_eV_per_atom": -0.537, "structure_is_from": "the Materials Project"}, {"formula": "Sc2Co3Al", "space_group": "P6_3/mmc", "share_of_atoms": 0.375, "formation_energy_eV_per_atom": -0.382, "structure_is_from": "Alexandria"}], "energy_above_that_mixture_meV_per_atom": 16}, "structure": {"cell": {"a": 4.126, "c": 5.802}, "sites": [["Sc", "1a", 0, 0, 0], ["Co", "4i", 0, 0.5, 0.2636], ["Al", "1b", 0, 0, 0.5], ["Al", "1c", 0.5, 0.5, 0], ["Al", "1d", 0.5, 0.5, 0.5]], "relaxed_in": "r²SCAN", "before_relaxation": {"source": "a calculated one from the Alexandria database", "space_group": "P4/mmm", "cell": {"a": 4.111, "c": 5.902}, "sites": [["Sc", "1a", 0, 0, 0], ["Co", "4i", 0, 0.5, 0.2634], ["Al", "1b", 0, 0, 0.5], ["Al", "1c", 0.5, 0.5, 0], ["Al", "1d", 0.5, 0.5, 0.5]]}}, "notes_on_the_results": {"notes": ["The relaxed crystal is itself among the listed phases, one from Alexandria.", "In its magnetic order, a distortion strains the crystal by up to 1.3%, which is averaged out in the structure that is given.", "Its electrons could fill whole bands, but these overlap the next by at least 0.70 eV."]}, "run_times": {"relaxation_and_ground_state": ["The learned potential PET-OMat, first guess at the structure, which DFT may not use (8 atoms): 8 s on 4 vCPUs (AMD EPYC).", "r²SCAN single point, 17 runs: from 7 s (8 atoms, 490 k-points, light settings) to 46 s (16 atoms, 256 k-points, spin-polarised, light settings) on 4 vCPUs (AMD EPYC), summing to 5.8 min.", "r²SCAN single point, 7 runs (16 atoms, spin-polarised): from 11 s (250 k-points, light settings) to 18 s (432 k-points) on 16 vCPUs (AMD EPYC), summing to 95 s.", "r²SCAN relaxation, 6 runs (spin-polarised): from 10 s (8 atoms, 392 k-points, 5 steps) to 22 s (16 atoms, 200 k-points, 6 steps) on 16 vCPUs (AMD EPYC), summing to 89 s.", "r²SCAN single point with band energies, 5 runs (16 atoms, 432 k-points, spin-polarised): from 20 s (bands at 22 k-points) to 58 s (bands at 304 k-points) on 16 vCPUs (AMD EPYC), summing to 3.1 min.", "Together these used 2.0 vCPU-hours."]}}